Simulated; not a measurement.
{"formula": "AgCuAl2Te4", "space_group": "I-42m", "property": "point defect", "of": {"defect": "Co on Cu's site"}, "method": {"name": "HSE06 supercell at one k-point, with the atoms held where r²SCAN+rVV10 left them after a search in PBEsol, and corrected for its size", "program": "VASP 6.6.1, with our DFT code for the band gap and the permittivities, and pydefect 0.10.1 for the correction", "known_error": "Twelve levels of V to Ni in five semiconductors, none an oxide or halide, lay 0.2 eV too near the valence band on average and up to 0.75."}, "notes": ["Charges from +4 to −2 were calculated, in a supercell of 48 atoms whose images lie 11.4 Å apart. There, at one mean-value k-point, away from Γ, VASP relaxed 34 defect structures with PBEsol, and then, with r²SCAN+rVV10, the best at each charge that the defect held. A relaxation stops, often at its first step in the second functional, once it is predicted to gain under 4 meV more in the first or 8 meV in the second, and that gain is counted. One that runs out of steps may have up to 50 meV left. The size correction (after Kumagai and Oba) uses a static permittivity of 9.5 to 10.0 by axis.", "Where Co has a partly filled d or f shell, its levels are less sure, since its structures and spins come from semilocal functionals, and a hybrid too can misplace such a shell.", "Only the nearest neighbours are listed, so longer bonds may be left out.", "The remaining notes are on the crystal's structure and ground state.", "r²SCAN+rVV10 puts Cu's and Ag's filled d levels too high, so such a compound's gap is typically 0.6 to 1.1 eV too narrow, and can close.", "With spin–orbit coupling a gap in r²SCAN+rVV10 is usually too narrow, so it needn't be nearer the real one than the gap without."], "values": {"host_band_gap_eV": 1.49, "stable_charges": [1, 0], "transition_levels": [{"charges": "+1/0", "above_valence_band_eV": 0.56, "below_conduction_band_eV": 0.93}]}, "structure": {"cell": {"a": 6.072, "c": 12.382}, "sites": [["Ag", "2a", 0, 0, 0], ["Cu", "2b", 0, 0, 0.5], ["Al", "4d", 0, 0.5, 0.25], ["Te", "8i", 0.2368, 0.2368, 0.3747]], "relaxed_in": "r²SCAN+rVV10", "starting_structure": "a calculated one from the Alexandria database"}, "ground_state": {"method": "r²SCAN+rVV10", "program": "our DFT code", "energy_above_hull_meV_per_atom": 22, "magnetic_order": "none"}, "notes_on_the_results": {"notes": ["VASP then ran HSE06 on four of the defect's structures and on the perfect cell, with the atoms held. Those are the states that were stable in r²SCAN or might become so, with any other spin that lay lowest in PBEsol but that neither of the two could hold, and the hybrid hasn't tested any other charge. The valence-band top is the perfect cell's highest level, moved by r²SCAN's step from its k-point to the true top, and the gap of 1.5 eV is HSE06's by our DFT code. These values leave out spin–orbit coupling, which narrows the ground state's gap by 0.17 eV.", "As the Fermi level rises through the gap, the defect's charge goes from +1 to 0. (+1/0) lies 0.56 eV above the valence-band top and 0.93 eV below the conduction-band bottom. No negative state was found to be stable in the gap.", "Counting from the valence-band top, the study from r²SCAN+rVV10's energies, in the same gap, has (+1/0) at 0.53 eV.", "At a charge of +1, with three unpaired electrons and 92% of the atoms' spin on one Co, it has 4 Te at 2.58 Å, where Cu had 4 Te at 2.56 Å. At a charge of 0, with two unpaired electrons and 98% of the atoms' spin on one Co, it has 4 Te at 2.55 to 2.60 Å, where Cu had 4 Te at 2.56 Å.", "In HSE06 some of the charge is in a band at a charge of +2, so that state is left out."]}, "run_times": {"this_property": ["Our DFT code, r²SCAN single point, 2 runs (8 atoms): 7 s (36 k-points) and 14 s (200 k-points) on 4 vCPUs (AMD EPYC).", "Our DFT code, r²SCAN single point with band energies, 2 runs (8 atoms, 36 k-points): 10 s (bands at 14 k-points) and 15 s (bands at 49 k-points) on 4 vCPUs (AMD EPYC).", "Our DFT code, HSE06 single point with band energies (8 atoms, 75 k-points, bands at 3 k-points): 83 s on 16 vCPUs (AMD EPYC).", "Our DFT code, r²SCAN single point with band energies (8 atoms, 75 k-points, bands at 4 k-points): 8 s on 4 vCPUs (AMD EPYC).", "Our DFT code, r²SCAN DFPT Γ-point phonons, permittivity and Born charges with their ground state (8 atoms, 5×5×5 k-mesh, 9×9×9 k-mesh for the density and further k-points of its own for the field's response): 2.0 min on 16 vCPUs (AMD EPYC).", "pydefect, finite-size charge corrections, 36 runs: 2 to 4 s each on 4 vCPUs (AMD EPYC), summing to 85 s.", "Its runs, timed or not, include those on the perfect crystal, and the semilocal search for the defect's structures."]}}